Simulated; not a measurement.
{"formula": "CeHg2I8", "space_group": "C2/m", "property": "electric field gradients and quadrupole couplings", "method": {"name": "r²SCAN+rVV10", "program": "dft", "known_error": "These runs use's own PAW data, which differ from the ground state's."}, "notes": ["The gradients are for atoms at rest. Vzz is the tensor's principal value of largest size. A coupling is the size of eQVzz/h, for the isotope's tabulated quadrupole moment Q (Stone, IAEA, INDC(NDS)-0833, 2021). A site's number counts its element's sites in the structure's order.", "Spin–orbit coupling is left out, which can move the gradients at and beside Ce, Hg and I. In our tests it moved some heavy elements' by next to nothing, and Bi's in Bi₂Se₃ by over half.", "We haven't compared a gradient at Hg with measurement, so the known error doesn't cover it.", "The remaining notes are on the crystal's structure and ground state.", "r²SCAN leaves the 4f electron of trivalent Ce at the Fermi level, which can make an insulator a metal. A partly filled 4f shell has several states in r²SCAN, and a calculation can end in one that is up to 0.1 eV per atom above the lowest.", "With spin–orbit coupling a gap in r²SCAN+rVV10 is usually too narrow, so it needn't be nearer the real one than the gap without."], "caution": "Some of these results are doubtful; see the notes after them.", "structure": {"cell": {"a": 15.203, "b": 8.604, "c": 7.013, "beta": 90.6}, "sites": [["Ce", "2a", 0, 0, 0], ["Hg", "4i", 0.1845, 0, 0.6245], ["I", "4i", 0.1759, 0, 0.2122], ["I", "4i", 0.3532, 0, 0.7352], ["I", "8j", 0.0742, 0.2532, 0.7465]], "relaxed_in": "r²SCAN+rVV10", "starting_structure": "a calculated one from the Alexandria database"}, "values": {"sites": {"Ce": {"Vzz_1e21_V_per_m2": null}, "Hg": {"Vzz_1e21_V_per_m2": -20.4, "asymmetry": 0.06, "Vzz_axis": "towards a neighbouring I", "isotope": "201Hg", "quadrupole_coupling_size_MHz": 191, "highest_NQR_line_MHz": 95.4}, "I1": {"Vzz_1e21_V_per_m2": 34.9, "asymmetry": 0.56, "isotope": "127I", "quadrupole_coupling_size_MHz": 581, "highest_NQR_line_MHz": 165}, "I2": {"Vzz_1e21_V_per_m2": 75.4, "asymmetry": 0.02, "isotope": "127I", "quadrupole_coupling_size_MHz": 1255, "highest_NQR_line_MHz": 376}, "I3": {"Vzz_1e21_V_per_m2": 32.3, "asymmetry": 0.74, "isotope": "127I", "quadrupole_coupling_size_MHz": 537, "highest_NQR_line_MHz": 148}}}, "ground_state": {"method": "r²SCAN+rVV10", "program": "dft", "energy_above_hull_meV_per_atom": 78, "magnetic_order": "none"}, "notes_on_the_results": {"notes": ["In 10²¹ V/m², Vzz comes out as +3.31 (asymmetry 0.91) at Ce. That isn't given as a value, since the f shell may be partly filled, and this calculation can't be relied on for which of its orbitals are filled.", "Where the asymmetry is near 1, Vzz's sign and axis say little.", "The remaining notes are on the crystal's structure and ground state.", "The crystal's relaxation moved far from the starting structure.", "In r²SCAN+rVV10, a gap as narrow as this crystal's is often half the real one, or less.", "Its Ce comes out tetravalent, with no moment, which is doubtful in a compound without N, O, F or Cl: in our tests Ce was trivalent in all 30 such compounds that had a gap and a measured structure, though most of their formulas ask for that. So the real crystal, if it exists, may have moments on Ce, and then a narrower gap or none, whatever the method's usual error."]}, "run_times": {"this_property": ["r²SCAN+rVV10 single point with electric field gradients (11 atoms, 90 k-points): 79 s on 4 vCPUs (Intel Xeon)."]}}